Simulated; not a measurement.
{"step": "CHCHCO* → CHCHC* + O*", "face": "Ir(100)", "about": "Part of a network of reactions for the thermal atomic layer deposition of Ir on itself. The slab was cut from the crystal at rev-vdW-DF2's lattice (a = 3.859 Å), and is 7.7 Å thick, with its lowest 60% of atoms held. In rev-vdW-DF2 its surface energy is 22% above that of the lowest face that was tried, (111). In rev-vdW-DF2's tests of this slab with Cl, CO and an adatom, a finer k-mesh than the energies' moved an energy of adsorption by up to 0.009 eV (0.5%), a wider cell (where the site was the same) by 0.02 eV (0.9%), and more held layers by 0.06 eV (3.3%), where the percentages are of those energies' mean size. This face is as it was cut. A real clean Ir(100) takes on a denser, nearly hexagonal top layer, which many adsorbates undo, and which wasn't calculated.", "method": "Plane-wave PAW DFT in our DFT code. rev-vdW-DF2 made the structures and vibrations, from starts that learned potentials proposed, and r²SCAN+rVV10, optB88-vdW and RPBE are single points on those structures. optB88-vdW is close kin to rev-vdW-DF2, so their agreement shows little, and RPBE has no dispersion, so it binds large fragments too weakly. A star marks what is adsorbed. Each fragment is alone in its cell on a clean face, where a film that grows is crowded and rough. Energies are electronic, with no zero-point energy unless they say so. The slab is Ir80, with its lowest 48 atoms held, in a cell of 1.19 nm² by 25 Å, with a dipole correction. Its k-mesh is 2×2 shifted for structures and 3×3 shifted for energies, which are extrapolated from a Gaussian smearing of 0.2 eV. Each energy had a search for lower electronic states. rev-vdW-DF2's also tested for a magnet, and the other methods have spin only where it found one. Wavenumbers are with the slab held still, so by the reduced mass the stretch of a bond to one of its atoms is too low, by up to about half where that atom is much the lighter. Reactants and products are each at their lowest found, and apart, from runs that aren't among those timed here. Atoms count as bonded within 1.22 times the sum of their covalent radii plus 0.1 Å, and hollows of different stacking aren't told apart.", "search": "The learned potential PET-MAD began 18 scans and 40 guesses with the bonds half made, and refined the lowest, which it also tried at 24 other places. Another learned potential climbed from 32 copies of the lowest tops. DFT tried 3 of the lowest paths, and a lower one may exist. Moves between sites and conformers are taken to be faster than the step. One calculator jumped between all these structures, which is the likely cause of any warning on its trajectory's energy.", "known_errors": ["Against 15 barriers of small molecules on Ru, Rh, Ir and NiAl, derived from measurements (three are those of functionals that match molecular beams, one of them RPBE), the mean absolute error was 0.41 eV (46% of the mean size) in rev-vdW-DF2, 0.50 (55%) in r²SCAN+rVV10, 0.35 (39%) in optB88-vdW and 0.16 (18%) in RPBE. On average rev-vdW-DF2 put the 7 from the gas 0.56 eV (77%) too low, the 5 splittings on the surface 0.29 eV (31%) too low and the 3 recombinations 0.28 eV (22%) too high. In rev-vdW-DF2, 29 differences between them of over 0.2 eV (0.87 on average) were 58% off, and 86% had the right sign. So rev-vdW-DF2 missed our pass mark (0.2 eV and 25%, with differences under 50% off and 85% right in sign). RPBE met it. Trends between faces are barely tested. No measured case had a halogen, a precursor or a large ligand, or was on Mo or a silicide.", "A random 162 steps were searched again on PET-MAD alone, about three times as hard and from another seed. In rev-vdW-DF2 its top was over 0.1 eV lower (about 14% of a typical barrier) in 24, and that much higher in 11. Only 10 of the lower ones were converged saddles that lead to the products, and those were at most 0.5 eV lower.", "As a test of the program alone, VASP made r²SCAN+rVV10 single points on the same structures for 1099 steps of smaller fragments without spin. Its barriers differed from our DFT code's by a mean 0.004 eV (0.6% of their mean size), and by at most 0.03."], "outcome": "The top is a saddle that was converged on DFT's forces, with a negative curvature along its mode. DFT relaxations from its two sides gave the structures before and after it. Those could stop at 0.05 eV/Å, so either may be a shelf and no true minimum.", "top_above_the_reactants_eV": {"rev-vdW-DF2": 0.88, "r²SCAN+rVV10": 0.92, "optB88-vdW": 0.87, "RPBE": 1.11, "range": "0.24 eV, 25% of their mean size (0.05 eV without RPBE)"}, "reaction_energy_eV": {"rev-vdW-DF2": 0.12, "r²SCAN+rVV10": 0.05, "optB88-vdW": 0.09, "RPBE": 0.29, "range": "0.24 eV, 175% of their mean size (0.07 eV without RPBE)", "signs": "agree"}, "rates": {"about": "By transition-state theory, at kT/h over the highest in free energy of the top and the two sides, with no tunnelling, diffusion or count of equivalent paths. Where two fragments meet, a constant is per site, and is to be multiplied by both coverages. The adsorbate's atoms vibrate harmonically on a rigid slab, with imaginary modes and those under 50 cm⁻¹ raised to that, which understates the entropy of what is loosely bound.", "°C": [200, 300, 400], "forward": {"rev-vdW-DF2_zero_point_change_to_the_top_eV": -0.04, "rev-vdW-DF2_prefactor_over_the_top_at_300_°C_per_s": "9.3e+11", "log10_rate_constant_per_s": {"rev-vdW-DF2": [3.0, 4.6, 5.7], "r²SCAN+rVV10": [2.5, 4.2, 5.3], "optB88-vdW": [3.1, 4.6, 5.7], "RPBE": [0.6, 2.6, 4.0], "range": [2.5, 2.0, 1.7], "range_without_RPBE": [0.6, 0.4, 0.4]}}, "backward": {"rev-vdW-DF2_zero_point_change_to_the_top_eV": -0.04, "rev-vdW-DF2_prefactor_over_the_top_at_300_°C_per_s": "3.8e+12", "log10_rate_constant_per_s": {"rev-vdW-DF2": [4.9, 6.2, 7.2], "r²SCAN+rVV10": [3.6, 5.2, 6.3], "optB88-vdW": [4.6, 6.0, 7.0], "RPBE": [4.2, 5.7, 6.8], "range": [1.3, 1.0, 0.9], "range_without_RPBE": [1.3, 1.0, 0.9]}}}, "in_rev-vdW-DF2": {"apart": {"CHCHCO*": "C to 2 Ir (×3)", "CHCHC*": "C to 2 Ir (×2); C to 1 Ir", "O*": "O to 2 Ir"}, "along_the_path": {"before": {"eV_against_the_top_on_the_structures_mesh": -0.84, "parting_C5–O6_Å": 1.36, "bonded": "C to 2 Ir (×2); C to 1 Ir; O to 2 Ir"}, "top": {"eV_against_the_top_on_the_structures_mesh": 0.0, "parting_C5–O6_Å": 2.0, "bonded": "C to 2 Ir (×2); C to 1 Ir; O to 2 Ir"}, "after": {"eV_against_the_top_on_the_structures_mesh": -0.77, "parting_C5–O6_Å": 3.29, "bonded": "C to 2 Ir (×2); C to 1 Ir; O to 2 Ir"}}, "at_the_top": {"bonds_to_the_slab_Å": {"C1–Ir(s)": [2.09, 2.12], "C3–Ir(s)": [2.29], "C5–Ir(s)": [1.92, 2.02], "O6–Ir(s)": [2.01, 2.04]}, "own_bonds_Å": {"C1–H2": 1.1, "C1–C3": 1.49, "C3–H4": 1.09, "C3–C5": 1.42}, "bader_charge_e": -1.0, "bader_charges_e": {"C1": -0.24, "H2": 0.07, "C3": -0.04, "H4": 0.09, "C5": -0.17, "O6": -0.71}, "work_function_eV": {"clean": 5.81, "with_it": 5.45}, "d_band_centre_of_the_bonded_atoms_when_clean_eV": -2.02, "largest_move_of_a_slab_atom_Å": 0.15, "wavenumbers_cm-1": "346i 247 278 346 363 436 463 504 574 591 743 829 952 1089 1156 1274 2982 3050", "structure_Å": "C1 0.00 0.00 1.63; H2 -0.01 -0.72 2.46; C3 -0.43 1.38 2.00; H4 -1.05 1.52 2.90; C5 0.21 2.45 1.32; O6 0.09 4.44 1.48; Ir(s) 1.42 -0.44 0.11; Ir(s) -1.28 -0.51 0.05; Ir(s) -1.38 2.22 0.09; Ir(s) 1.61 2.26 0.02; Ir(s) 1.50 4.96 0.09; Ir(s) -1.29 4.94 0.10"}}, "run_times": ["a search for a fragment's poses with the learned potential PET-MAD (86 atoms): 447 s on 16 vCPUs (AMD EPYC).", "a search for a step's saddles with the learned potential PET-MAD (86 atoms): 433 s on 16 vCPUs (Intel Xeon).", "rev-vdW-DF2 search for a saddle and its ends in our DFT code, with the learned potential PET-MAD choosing the steps (86 atoms): 989 s on 16 vCPUs (AMD EPYC).", "rev-vdW-DF2 relaxation of a slab in our DFT code (80 atoms): 58 s on 16 vCPUs (Intel Xeon).", "rev-vdW-DF2 single point on a slab in our DFT code, with a search for lower electronic states, 3 runs (80 to 86 atoms): 29 to 1,356 s each on 16 vCPUs (AMD EPYC, Intel Xeon).", "r²SCAN+rVV10 single point on a slab in our DFT code, with a search for lower electronic states, 2 runs (80 to 86 atoms): 193 to 240 s each on 16 vCPUs (AMD EPYC).", "optB88-vdW single point on a slab in our DFT code, with a search for lower electronic states, 2 runs (80 to 86 atoms): 49 to 147 s each on 16 vCPUs (AMD EPYC, Intel Xeon).", "RPBE single point on a slab in our DFT code, with a search for lower electronic states, 2 runs (80 to 86 atoms): 56 to 77 s each on 16 vCPUs (AMD EPYC).", "searches for saddles and their ends with a learned potential, and not DFT (86 atoms): 6 s on one shared H100.", "rev-vdW-DF2 force constants of an adsorbate by finite differences in our DFT code (86 atoms): 632 s on 16 vCPUs (AMD EPYC)."]}